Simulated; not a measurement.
{"step": "CH3CHCH2* → CH3CHCH* + H*", "face": "Mo₃Si(110)", "about": "Part of a network of reactions for the thermal atomic layer deposition of Mo3Si on itself. The slab was cut from the crystal at rev-vdW-DF2's lattice (a = 4.891 Å), and is 6.7 Å thick, with its lowest 44% of atoms held and Si outermost. In rev-vdW-DF2 it had the lowest surface energy of 15 endings of 5 low-index faces that aren't polar, each in its smallest cell, at chemical potentials midway between those of the film's equilibria with its two neighbouring solids. In rev-vdW-DF2's tests of this slab with Cl, CO and an adatom, a finer k-mesh than the energies' moved an energy of adsorption by up to 0.008 eV (0.5%), a wider cell (where the site was the same) by 0.005 eV (0.3%), and more held layers by 0.05 eV (3.1%), where the percentages are of those energies' mean size.", "method": "Plane-wave PAW DFT in our DFT code. rev-vdW-DF2 made the structures and vibrations, from starts that learned potentials proposed, and r²SCAN+rVV10, optB88-vdW and RPBE are single points on those structures. optB88-vdW is close kin to rev-vdW-DF2, so their agreement shows little, and RPBE has no dispersion, so it binds large fragments too weakly. A star marks what is adsorbed. Each fragment is alone in its cell on a clean face, where a film that grows is crowded and rough. Energies are electronic, with no zero-point energy unless they say so. The slab is Mo48Si24, with its lowest 32 atoms held, in a cell of 1.35 nm² by 25 Å, with a dipole correction. Its k-mesh is 2×2 shifted for structures and 3×3 shifted for energies, which are extrapolated from a Gaussian smearing of 0.2 eV. Each energy had a search for lower electronic states. rev-vdW-DF2's also tested for a magnet, and the other methods have spin only where it found one. Wavenumbers are with the slab held still, so by the reduced mass the stretch of a bond to one of its atoms is too low, by up to about half where that atom is much the lighter. Reactants and products are each at their lowest found, and apart, from runs that aren't among those timed here. Free molecules and solids were relaxed in rev-vdW-DF2 too, in cells and meshes of their own, and each method has one cutoff for them and the slab. Atoms count as bonded within 1.22 times the sum of their covalent radii plus 0.1 Å, and hollows of different stacking aren't told apart.", "search": "The learned potential PET-MAD began 18 scans and 40 guesses with the bonds half made, and refined the lowest, which it also tried at 24 other places. Another learned potential climbed from 32 copies of the lowest tops. DFT tried 3 of the lowest paths, and a lower one may exist. Moves between sites and conformers are taken to be faster than the step. One calculator jumped between all these structures, which is the likely cause of any warning on its trajectory's energy.", "known_errors": ["Against 15 barriers of small molecules on Ru, Rh, Ir and NiAl, derived from measurements (three are those of functionals that match molecular beams, one of them RPBE), the mean absolute error was 0.41 eV (46% of the mean size) in rev-vdW-DF2, 0.50 (55%) in r²SCAN+rVV10, 0.35 (39%) in optB88-vdW and 0.16 (18%) in RPBE. On average rev-vdW-DF2 put the 7 from the gas 0.56 eV (77%) too low, the 5 splittings on the surface 0.29 eV (31%) too low and the 3 recombinations 0.28 eV (22%) too high. In rev-vdW-DF2, 29 differences between them of over 0.2 eV (0.87 on average) were 58% off, and 86% had the right sign. So rev-vdW-DF2 missed our pass mark (0.2 eV and 25%, with differences under 50% off and 85% right in sign). RPBE met it. Trends between faces are barely tested. No measured case had a halogen, a precursor or a large ligand, or was on Mo or a silicide.", "A random 162 steps were searched again on PET-MAD alone, about three times as hard and from another seed. In rev-vdW-DF2 its top was over 0.1 eV lower (about 14% of a typical barrier) in 24, and that much higher in 11. Only 10 of the lower ones were converged saddles that lead to the products, and those were at most 0.5 eV lower.", "As a test of the program alone, VASP made r²SCAN+rVV10 single points on the same structures for 1099 steps of smaller fragments without spin. Its barriers differed from our DFT code's by a mean 0.004 eV (0.6% of their mean size), and by at most 0.03."], "outcome": "The top is a saddle that was converged on DFT's forces, with a negative curvature along its mode. DFT relaxations from its two sides gave the structures before and after it. Those could stop at 0.05 eV/Å, so either may be a shelf and no true minimum.", "top_above_the_reactants_eV": {"rev-vdW-DF2": 0.63, "r²SCAN+rVV10": 0.69, "optB88-vdW": 0.7, "RPBE": 0.72, "range": "0.09 eV, 13% of their mean size (0.07 eV without RPBE)"}, "top_above_the_free_molecule_eV": {"rev-vdW-DF2": -0.12, "r²SCAN+rVV10": -0.13, "optB88-vdW": -0.02, "RPBE": 0.8, "range": "0.93 eV, 348% of their mean size (0.11 eV without RPBE)", "signs": "differ, but only by RPBE's"}, "reaction_energy_eV": {"rev-vdW-DF2": 0.08, "r²SCAN+rVV10": 0.07, "optB88-vdW": 0.13, "RPBE": 0.18, "range": "0.11 eV, 96% of their mean size (0.06 eV without RPBE)", "signs": "agree"}, "rates": {"about": "By transition-state theory, at kT/h over the highest in free energy of the top and the two sides, with no tunnelling, diffusion or count of equivalent paths. Where two fragments meet, a constant is per site, and is to be multiplied by both coverages. The adsorbate's atoms vibrate harmonically on a rigid slab, with imaginary modes and those under 50 cm⁻¹ raised to that, which understates the entropy of what is loosely bound.", "°C": [200, 300, 400], "forward": {"rev-vdW-DF2_zero_point_change_to_the_top_eV": -0.13, "rev-vdW-DF2_prefactor_over_the_top_at_300_°C_per_s": "2.8e+12", "log10_rate_constant_per_s": {"rev-vdW-DF2": [7.1, 8.1, 8.7], "r²SCAN+rVV10": [6.5, 7.6, 8.3], "optB88-vdW": [6.3, 7.4, 8.2], "RPBE": [6.1, 7.3, 8.1], "range": [1.0, 0.8, 0.6], "range_without_RPBE": [0.8, 0.7, 0.5]}}, "backward": {"rev-vdW-DF2_zero_point_change_to_the_top_eV": -0.03, "rev-vdW-DF2_prefactor_over_the_top_at_300_°C_per_s": "3.7e+12", "log10_rate_constant_per_s": {"rev-vdW-DF2": [7.0, 8.0, 8.7], "r²SCAN+rVV10": [6.3, 7.4, 8.2], "optB88-vdW": [6.8, 7.8, 8.6], "RPBE": [7.1, 8.1, 8.8], "range": [0.8, 0.7, 0.6], "range_without_RPBE": [0.7, 0.6, 0.5]}}, "from_the_gas": {"about": "Of an ideal gas that is trapped at every collision, and then either leaves or takes this step, on 15 sites a nm².", "collisions_per_site_and_s_at_10_Pa": [12000.0, 11000.0, 10000.0], "log10_chance_per_collision": {"rev-vdW-DF2": [-3.0, -3.3, -3.4], "r²SCAN+rVV10": [-2.9, -3.2, -3.4], "optB88-vdW": [-4.0, -4.2, -4.2], "RPBE": [-12.8, -11.4, -10.3], "range": [9.9, 8.2, 6.9], "range_without_RPBE": [1.1, 1.0, 0.8]}}}, "in_rev-vdW-DF2": {"apart": {"CH3CHCH2*": "C to 1 Mo and 1 Si; C to 1 Mo", "CH3CHCH*": "C to 1 Mo and 1 Si; C to 1 Mo", "H*": "H to 3 Mo"}, "along_the_path": {"before": {"eV_against_the_top_on_the_structures_mesh": -0.59, "parting_C1–H2_Å": 1.1, "bonded": "C to 1 Mo and 1 Si; C to 1 Mo"}, "top": {"eV_against_the_top_on_the_structures_mesh": 0.0, "parting_C1–H2_Å": 1.42, "bonded": "C to 1 Mo and 1 Si; H to 1 Mo; C to 1 Mo"}, "after": {"eV_against_the_top_on_the_structures_mesh": -0.52, "parting_C1–H2_Å": 2.32, "bonded": "C to 1 Mo and 1 Si; H to 3 Mo; C to 1 Mo"}}, "at_the_top": {"bonds_to_the_slab_Å": {"C1–Si(s)": [1.91], "C1–Mo(s)": [2.31], "H2–Mo(s)": [1.83], "C4–Mo(s)": [2.32]}, "own_bonds_Å": {"C1–H3": 1.1, "C1–C4": 1.44, "C4–H5": 1.1, "C4–C6": 1.51, "C6–H7": 1.1, "C6–H8": 1.1, "C6–H9": 1.1}, "bader_charge_e": -0.97, "bader_charges_e": {"C1": -0.8, "H2": -0.11, "H3": 0.06, "C4": -0.15, "H5": 0.01, "C6": 0.03, "H7": 0.0, "H8": -0.0, "H9": -0.01}, "work_function_eV": {"clean": 4.7, "with_it": 4.5}, "d_band_centre_of_the_bonded_atoms_when_clean_eV": -0.28, "largest_move_of_a_slab_atom_Å": 0.23, "wavenumbers_cm-1": "743i 87 145 230 253 286 338 456 628 782 844 905 964 1011 1038 1121 1174 1344 1352 1425 1439 1556 2906 2940 2968 2995 3008", "structure_Å": "C1 0.00 0.00 1.33; H2 1.03 0.03 0.35; H3 0.58 0.81 1.80; C4 0.00 -1.32 1.90; H5 -0.99 -1.76 2.07; C6 1.02 -1.69 2.95; H7 1.15 -2.78 3.02; H8 0.70 -1.33 3.94; H9 2.01 -1.25 2.73; Mo(s) 0.39 -1.52 -0.37; Si(s) -1.37 0.51 0.11"}}, "notes": ["No barrier was sought between the gas and its adsorbed state."], "run_times": ["a search for a fragment's poses with the learned potential PET-MAD (81 atoms): 565 s on 16 vCPUs (Intel Xeon).", "a search for a step's saddles with the learned potential PET-MAD (81 atoms): 1,067 s on 16 vCPUs (AMD EPYC).", "rev-vdW-DF2 search for a saddle and its ends in our DFT code, with the learned potential PET-MAD choosing the steps (81 atoms): 2,025 s on 16 vCPUs (Intel Xeon).", "rev-vdW-DF2 relaxation of a slab in our DFT code (72 atoms): 31 s on 16 vCPUs (AMD EPYC).", "rev-vdW-DF2 single point on a slab in our DFT code, with a search for lower electronic states, 3 runs (72 to 81 atoms): 15 to 447 s each on 16 vCPUs (AMD EPYC, Intel Xeon).", "r²SCAN+rVV10 single point on a slab in our DFT code, with a search for lower electronic states, 2 runs (72 to 81 atoms): 108 to 530 s each on 16 vCPUs (AMD EPYC, Intel Xeon).", "optB88-vdW single point on a slab in our DFT code, with a search for lower electronic states, 2 runs (72 to 81 atoms): 43 to 55 s each on 16 vCPUs (AMD EPYC).", "RPBE single point on a slab in our DFT code, with a search for lower electronic states, 2 runs (72 to 81 atoms): 35 to 88 s each on 16 vCPUs (AMD EPYC, Intel Xeon).", "searches for saddles and their ends with a learned potential, and not DFT (81 atoms): 6 s on one shared H100.", "rev-vdW-DF2 force constants of an adsorbate by finite differences in our DFT code, 2 runs (81 atoms): 441 to 949 s each on 16 vCPUs (AMD EPYC, Intel Xeon)."]}